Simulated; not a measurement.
{"formula": "Cs3BiU2Se9", "space_group": "P-3m1", "property": "relaxed structure and formation energy", "method": {"name": "r²SCAN+rVV10", "program": "dft", "known_error": "On compounds of Pa to Cm in our tests, with or without rVV10, it missed over 50 measured formation enthalpies by 0.07 to 0.08 eV per atom and 147 volumes by 2.2% on average. Its competing phases and elements may have used any of our builds. Put on one zero, their energies agreed within 0.13 meV per atom in nine of ten, but about one magnetic run in fifty ended in another state."}, "notes": ["A learned potential took the relaxation's first steps, and DFT finished it. No distortion of lower symmetry was looked for, except any that an order of spins or orbitals brings, so the crystal may be unstable against one.", "The values with spin–orbit coupling rest on a further run, with no atom moved. All the others leave it out. With Pa to Cm we haven't tested the coupling's effect on the formation energy against measurement, and it can differ much between functionals and between programs. The states at the Fermi level that it has with the coupling are averaged over about 0.1 eV.", "The hull is built from a list of measured and predicted phases of these elements, in the same method. Most of those were relaxed by a learned potential and then loosely by DFT, which in a few left the potential's cell as it was.", "In our tests the cohesive energies of Th to Cm missed by up to 1 eV per atom.", "Without spin–orbit coupling, which lowers free atoms of Tl, Pb, Bi and Po, the cohesive energy is too high.", "A label such as Cs1 counts that element's sites, in the structure's order.", "The formation energy is relative to bcc Cs, rhombohedral Bi, α-U and trigonal Se.", "Our list of phases has no other structure of this formula, so none was compared.", "Uranium has no stable isotope, so this crystal is radioactive.", "Without spin–orbit coupling, the gap in r²SCAN+rVV10 of a compound of Pb, Bi or Po can be far wider than the real one, as it is in PbTe and Bi₂Te₃.", "With spin–orbit coupling a gap in r²SCAN+rVV10 is usually too narrow, so it needn't be nearer the real one than the gap without."], "caution": "Some of these results are doubtful; see the notes after them.", "values": {"formation_energy_eV_per_atom": -1.15, "energy_above_hull_meV_per_atom": 90, "cohesive_energy_eV_per_atom": 3.9, "band_gap_eV": 0.41, "gap_is_direct": true, "least_direct_gap_eV": 0.41, "density_g_per_cm3": 6.07, "volume_Å3_per_atom": 32.7, "magnetic_order": "none", "formation_energy_with_spin_orbit_eV_per_atom": -1.15, "band_gap_with_spin_orbit_eV": 0.0, "states_at_fermi_level_with_spin_orbit_per_eV_per_atom": 0.18, "dimensions_of_bonding": 3, "is_polar": false, "nearest_neighbours_Å": {"U–Se": 2.62, "Bi–Se": 2.86, "Cs–Se": 3.81}, "neighbours": {"Cs1": "12 Se (6 at 3.81 and 6 at 3.86 Å) [CsSe₁₂ cuboctahedron]", "Cs2": "12 Se (6 at 3.86, 3 at 3.91 and 3 at 3.92 Å) [CsSe₁₂ cuboctahedron]", "Bi": "6 Se at 2.86 Å [BiSe₆ octahedron]", "U": "6 Se (3 at 2.62 and 3 at 2.73 Å) [USe₆ octahedron]", "Se1": "2 U at 2.73 Å (180° apart) and 4 Cs (2 at 3.86 and 2 at 3.91 Å)", "Se2": "1 U at 2.62 Å, 1 Bi at 2.86 Å and 4 Cs (1 at 3.81, 2 at 3.86 and 1 at 3.92 Å)"}, "lowest_mixture_of_other_formulas": [{"formula": "CsU2Se6", "space_group": "Immm", "share_of_atoms": 0.4, "formation_energy_eV_per_atom": -1.38, "structure_is_from": "our own calculations"}, {"formula": "CsBiSe2", "space_group": "R-3m", "share_of_atoms": 0.267, "formation_energy_eV_per_atom": -0.924, "structure_is_by_analogy": true}, {"formula": "CsUSe3", "space_group": "Pm-3m", "share_of_atoms": 0.222, "formation_energy_eV_per_atom": -1.48, "structure_is_from": "Alexandria"}, {"formula": "Cs2Se3", "space_group": "Cmc2_1", "share_of_atoms": 0.111, "formation_energy_eV_per_atom": -1.013, "structure_is_from": "the Materials Project"}], "energy_above_that_mixture_meV_per_atom": 90}, "structure": {"cell": {"a": 7.713, "c": 9.522}, "sites": [["Cs", "1a", 0, 0, 0], ["Cs", "2d", "1/3", "2/3", 0.3374], ["Bi", "1b", 0, 0, 0.5], ["U", "2d", "1/3", "2/3", 0.8347], ["Se", "3e", 0.5, 0, 0], ["Se", "6i", 0.1715, 0.8285, 0.6802]], "relaxed_in": "r²SCAN+rVV10", "before_relaxation": {"source": "a calculated one from the Alexandria database", "space_group": "P-3m1", "cell": {"a": 7.81, "c": 9.653}, "sites": [["Cs", "1a", 0, 0, 0], ["Cs", "2d", "1/3", "2/3", 0.3373], ["Bi", "1b", 0, 0, 0.5], ["U", "2d", "1/3", "2/3", 0.8355], ["Se", "3e", 0.5, 0, 0], ["Se", "6i", 0.1718, 0.8282, 0.6819]]}}, "notes_on_the_results": {"notes": ["With a gap as narrow as this crystal's, r²SCAN+rVV10 can put the wrong valley lowest, as it does in Ge.", "Through its 6 Se, Bi shares corners with 6 U. Through its 6 Se, U shares corners with 3 Bi and 3 U (U–Se–U 180°). That count leaves out Cs.", "No moments survive from a start with parallel spins.", "The band gap is direct, at A.", "With spin–orbit coupling any gap is at most 0.04 eV."]}, "run_times": {"relaxation_and_ground_state": ["The learned potential PET-OMat, first guess at the structure, which DFT may not use (15 atoms): 13 s on 4 vCPUs (Intel Xeon).", "r²SCAN+rVV10 single point, 3 runs (15 atoms): from 17 s (36 k-points) to 37 s (18 k-points, spin-polarised) on 4 vCPUs (Intel Xeon), summing to 86 s.", "r²SCAN+rVV10 single point (15 atoms, 144 k-points): 11 s on 16 vCPUs (Intel Xeon).", "r²SCAN+rVV10 relaxation (15 atoms, 36 k-points, 4 steps): 29 s on 16 vCPUs (AMD EPYC).", "r²SCAN+rVV10 single point with band energies (15 atoms, 4×4×4 k-mesh, bands at 38 k-points): 8 s on 16 vCPUs (AMD EPYC).", "r²SCAN+rVV10 single point with band energies, 2 runs (15 atoms, 4×4×4 k-mesh): 25 s (bands at 6 k-points) and 31 s (bands at 7 k-points) on 4 vCPUs (Intel Xeon).", "r²SCAN+rVV10+SOC single point with band energies, 2 runs (15 atoms, 36 k-points): 10 s (bands at 8 k-points) and 26 s (with a search for the band edges over many further k-points) on 16 vCPUs.", "r²SCAN+rVV10+SOC single point with density of states (15 atoms, 36 k-points, 288-point k-mesh for the density of states): 2.0 min on 16 vCPUs (AMD EPYC).", "Together these used 64 vCPU-minutes."]}}